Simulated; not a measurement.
{"formula": "La6SnSe5", "space_group": "C2/m", "property": "relaxed structure and formation energy", "method": {"name": "r²SCAN+rVV10", "program": "dft"}, "notes": ["A learned potential took the relaxation's first steps, and DFT finished it. No distortion of lower symmetry was looked for, except any that an order of spins or orbitals brings, so the crystal may be unstable against one.", "The values with spin–orbit coupling rest on a further run, with no atom moved. All the others leave it out.", "The hull is built from a list of measured and predicted phases of these elements, in the same method. Most of those were relaxed by a learned potential and then loosely by DFT, which in a few left the potential's cell as it was.", "The states at the Fermi level are averaged over about 0.1 eV.", "A label such as La1 counts that element's sites, in the structure's order.", "The formation energy is relative to double hcp La, grey Sn and trigonal Se.", "Our list of phases has no other structure of this formula, so none was compared."], "values": {"formation_energy_eV_per_atom": -2.061, "energy_above_hull_meV_per_atom": 2, "cohesive_energy_eV_per_atom": 5.59, "band_gap_eV": 0.0, "states_at_fermi_level_per_eV_per_atom": 0.47, "unenhanced_sommerfeld_coefficient_mJ_per_K2_per_mol_of_atoms": 1.12, "density_g_per_cm3": 6.34, "volume_Å3_per_atom": 29.39, "magnetic_order": "none", "formation_energy_with_spin_orbit_eV_per_atom": -2.062, "band_gap_with_spin_orbit_eV": 0.0, "states_at_fermi_level_with_spin_orbit_per_eV_per_atom": 0.47, "dimensions_of_bonding": 3, "is_polar": false, "nearest_neighbours_Å": {"La–Se": 3.04, "La–Sn": 3.14}, "neighbours": {"La1": "5 Se (1 at 3.04, 2 at 3.06 and 2 at 3.09 Å) and 1 Sn at 3.14 Å", "La2": "5 Se (1 at 3.06, 2 at 3.08 and 2 at 3.09 Å) and 1 Sn at 3.14 Å", "Sn": "6 La at 3.14 Å [octahedron]", "Se1": "6 La (2 at 3.04 and 4 at 3.08 Å)", "Se2": "6 La at 3.09 Å", "Se3": "6 La (4 at 3.06 and 2 at 3.08 Å)"}, "lowest_mixture_of_other_formulas": [{"formula": "La4SnSe3", "space_group": "I4/mmm", "share_of_atoms": 0.667, "formation_energy_eV_per_atom": -1.958, "structure_is_from": "Alexandria"}, {"formula": "LaSe", "space_group": "Fm-3m", "share_of_atoms": 0.333, "formation_energy_eV_per_atom": -2.274, "structure_is_from": "the Materials Project"}], "energy_above_that_mixture_meV_per_atom": 2}, "structure": {"cell": {"a": 7.558, "b": 13.096, "c": 7.561, "beta": 109.51}, "sites": [["La", "4i", 0.2548, 0, 0.7469], ["La", "8j", 0.2456, 0.3307, 0.7448], ["Sn", "2a", 0, 0, 0], ["Se", "2d", 0, 0.5, 0.5], ["Se", "4g", 0, 0.3327, 0], ["Se", "4h", 0, 0.1637, 0.5]], "relaxed_in": "r²SCAN+rVV10", "before_relaxation": {"source": "a calculated one from the Alexandria database", "space_group": "C2/m", "cell": {"a": 7.58, "b": 13.125, "c": 7.591, "beta": 109.43}, "sites": [["La", "4i", 0.2558, 0, 0.7471], ["La", "8j", 0.2453, 0.3302, 0.7448], ["Sn", "2a", 0, 0, 0], ["Se", "2d", 0, 0.5, 0.5], ["Se", "4g", 0, 0.3325, 0], ["Se", "4h", 0, 0.1634, 0.5]]}}, "notes_on_the_results": {"notes": ["Through its 5 Se, each La shares edges with 8 La, and corners with 9 La (La–Se–La 92 to 180°). That count leaves out Sn.", "The relaxed crystal is itself among the listed phases, one from Alexandria.", "No lower state came from starting with parallel spins."], "on_the_method": {"known_error": "On compounds with a large volume per atom in our tests, it missed measured formation enthalpies by 0.06 eV per atom and volumes by 1.7% on average. Its competing phases and elements may have used any of our builds. Put on one zero, their energies agreed within 0.13 meV per atom in nine of ten, but about one magnetic run in fifty ended in another state."}}, "run_times": {"relaxation_and_ground_state": ["The learned potential PET-MAD, first guess at the structure, which DFT may not use (12 atoms): 13 s on 4 vCPUs (AMD EPYC).", "r²SCAN+rVV10 single point (12 atoms, 3×3×3 k-mesh, spin-polarised): 22 s on 4 vCPUs (AMD EPYC).", "r²SCAN+rVV10 single point, 4 runs (12 atoms): from 8 s (96 k-points, light settings) to 13 s (96 k-points, spin-polarised, light settings) on 16 vCPUs (AMD EPYC), summing to 41 s.", "r²SCAN+rVV10 relaxation (12 atoms, 96 k-points, 4 steps): 14 s on 16 vCPUs (AMD EPYC).", "r²SCAN+rVV10 single point with band energies (12 atoms, 135 k-points, bands at 189 k-points): 24 s on 16 vCPUs (AMD EPYC).", "r²SCAN+rVV10 single point with density of states (12 atoms, 4×4×4 k-mesh, 8×8×8 k-mesh for the density of states): 13 s on 16 vCPUs (AMD EPYC).", "r²SCAN+rVV10+SOC single point with density of states (12 atoms, 4×4×4 k-mesh, 8×8×8 k-mesh for the density of states): 93 s on 16 vCPUs (AMD EPYC).", "Together these used 52 vCPU-minutes."]}}